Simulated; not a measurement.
{"formula": "La(SeO3)F", "space_group": "P2_1/c", "property": "Bader charges", "method": {"name": "r²SCAN, with Bader's analysis of the density", "program": "our DFT code", "known_error": "In our tests on over 100 crystals, our DFT code's and VASP's mean charges of an element differed by 0.01 e in the median, and by about 0.3 e at most, in perchlorates, where our DFT code's match a calculation with all the electrons."}, "notes": ["Sites are numbered by element in the order of the structure's list, and are given only where an element's atoms differ by 0.05 e or more.", "A Bader charge is not an oxidation state: in a salt it's usually smaller, and in an alloy it also counts how the atoms share the space.", "Our own script averages the atoms' charges, and gives any maximum of the density on a bond between two like atoms of a non-metal or metalloid to those atoms.", "The remaining notes are on the crystal's structure and ground state.", "The gap in r²SCAN is typically 20 to 30% too narrow, by our tests."], "caution": "The crystal's structure or ground state is in some doubt; see the notes after the results.", "values": {"mean_charges_e": {"La": 2.34, "Se": 2.05, "O": -1.2, "F": -0.8}, "charges_of_unlike_sites_e": {"La1": 2.37, "La2": 2.35, "La3": 2.31, "Se1": 2.07, "Se2": 2.02, "Se3": 2.05}, "mean_basin_volumes_Å3": {"La": 17.5, "Se": 17.1, "O": 14.6, "F": 12.3}}, "structure": {"cell": {"a": 18.162, "b": 7.155, "c": 8.483, "beta": 96.87}, "sites": [["La", "4e", 0.046, 0.1736, 0.2004], ["La", "4e", 0.1535, 0.6689, 0.1188], ["La", "4e", 0.4506, 0.6804, 0.1865], ["Se", "4e", 0.196, 0.1744, 0.9765], ["Se", "4e", 0.3024, 0.5962, 0.9082], ["Se", "4e", 0.4004, 0.1792, 0.0212], ["O", "4e", 0.1358, 0.141, 0.4736], ["O", "4e", 0.1532, 0.0184, 0.0892], ["O", "4e", 0.1691, 0.1106, 0.7879], ["O", "4e", 0.2298, 0.7466, 0.8769], ["O", "4e", 0.3026, 0.5696, 0.1068], ["O", "4e", 0.3791, 0.735, 0.9124], ["O", "4e", 0.4225, 0.034, 0.1789], ["O", "4e", 0.4401, 0.0879, 0.8688], ["O", "4e", 0.4665, 0.1493, 0.5649], ["F", "4e", 0.0028, 0.648, 0.5818], ["F", "4e", 0.0361, 0.5051, 0.1506], ["F", "4e", 0.0848, 0.7101, 0.8465]], "relaxed_in": "r²SCAN", "starting_structure": "a calculated one from the Materials Project"}, "ground_state": {"method": "r²SCAN", "program": "our DFT code", "energy_above_hull_meV_per_atom": 4, "magnetic_order": "none"}, "notes_on_the_results": {"notes": ["The remaining notes are on the crystal's structure and ground state.", "Learned potentials relaxed some other structures of this formula and put them higher, and DFT didn't calculate them, so one may still be lower."]}, "run_times": {"this_property": ["Our DFT code, r²SCAN single point with Bader charges (72 atoms, 40 k-points): 71 s on 16 vCPUs (AMD EPYC)."]}}